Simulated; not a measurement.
{"material": "A free film of monoclinic (P2₁/c) HfO2 with (-101) faces, 8 layers of cations thick, at its crystal's own lattice, with 4 × (H2O taken up) on each face of the cell", "series": ["A free film of monoclinic (P2₁/c) HfO2 with (-101) faces, 8 layers of cations thick, at its crystal's own lattice, with both faces ended alike. What changes is the ending.", "A free film of HfO2 with faces that come from the fluorite cube's {110}, 8 layers of cations thick, at its crystal's own lattice, with 4 × (H2O taken up) on each face of the cell. What changes is the phase and its face.", "A free film of monoclinic (P2₁/c) HfO2 with (-101) faces, 8 layers of cations thick, at its crystal's own lattice, with n × (H2O taken up) on each face of the cell. What changes is the number n.", "A free film of a compound in the phase monoclinic (P2₁/c) with (-101) faces, 8 layers of cations thick, at its crystal's own lattice, with 4 × (H2O taken up) on each face of the cell. What changes is the compound."], "method": "Plane-wave PAW DFT in VASP 6.6.1, with static nuclei and a 600 eV cutoff, on a neutral periodic film of Hf16O40H16 with 14 Å of vacuum and a dipole correction. It was cut from the crystal's r²SCAN+rVV10 structure (indexed on a cell of 5.087, 5.183 and 5.249 Å at 90.0°, 99.3° and 90.0°), with a face of 5.183 × 6.693 Å at 90.0°. Energies are on a 2×1 k-mesh that is shifted off Γ. Levels are on a 2×2 one with Γ, which can miss a band's edge, and so are HSE06's energies, as differences from r²SCAN+rVV10's. One-shot HSE06 is HSE06's energy and levels on r²SCAN+rVV10's orbitals, without self-consistency. There is no vibrational energy, substrate or electrode. The learned potential PET-MAD, with an electrostatic term of ours, relaxed 999 arrangements of a face on 2 cuts of the crystal, with the inside held, and then 64 whole films. It also relaxed 3 starts made from the forms that like films take at another thickness or strain, in a smaller cell or in a like compound. This film comes from such a start. With steps from PET-MAD, r²SCAN+rVV10 relaxed 5 structures, and this is the lowest that keeps the phase. The others ended +0.10, +0.19, +0.25 and +0.31 eV from it. No larger cell was searched, and no other phase unless this film or a like one fell into it. Every atom was free, with no symmetry. The other functionals' values are single points on that structure and on its crystal's. By our own marks, a film keeps its phase if at most a twentieth of its middle layers' bonds break, as few are new, and as vectors they lie within 0.42 Å of the crystal's on average. A bond that moves by over 1.2 Å counts as broken.", "known_errors": ["r²SCAN+rVV10's adsorption energies of water, with no vibrations, against 10 heats measured on oxides' powders: 39% off on average (our mark is 25%), and 10 are too large in size; the changes between them are 59% off (mark 50%), and 26 of 33 go the right way. This missed our marks.", "r²SCAN+rVV10's adsorption energies of water and ammonia, with no vibrations, against 6 from thermal desorption off single faces of TiO2 and MgO: 24% off on average (our mark is 25%), and 5 are too large in size; the changes between them are 40% off (mark 50%), and 6 of 6 go the right way. This met our marks.", "r²SCAN+rVV10's surface energies with water, against 7 measured on powders: 62% off on average (our mark is 25%), and 0 are too large in size; the changes between them are 92% off (mark 50%), and 13 of 17 go the right way. This missed our marks.", "The crystals' ionisation energies in HSE06, one-shot or self-consistent, against 9 from photoemission on oxides and GaN: 7% off on average (our mark is 10%), and 3 are too large in size; the changes between them are 71% off (mark 50%), and 24 of 27 go the right way. This missed our marks.", "A search with twice the effort, from another seed, found a lower form, by over 0.02 J/m², in 3 of 34 films with an ending or moved ions that keep their phase. The largest gain was 0.09 J/m², or 8% of their mean surface energy.", "The records give the forms so found, but a film with no such start may have missed as much.", "With hydrogen on the faces, the levels depend on which of several nearly tied arrangements is lowest. In 33 of our first 94 watered films with several forms, those within 0.1 eV of each other differed by over 0.5 eV in the vacuum's step, and by up to 1.9 eV, or 30% of an ionisation energy.", "In PBEsol, Quantum ESPRESSO's energies for each area differ from VASP's by 1.1% on average, in 82 of our bare films.", "On average over the 348 of our bare HfO2 films that had both, one-shot HSE06 differs from self-consistent HSE06 by 0.3% in the energy for each area, +0.05 eV (+0.6%) in the ionisation energy and +0.13 eV (+2.5%) in the gap.", "Another code, our DFT code, with its own PAW files, puts the polar, antipolar and tetragonal crystals' r²SCAN+rVV10 energies over the monoclinic's within 2.1 meV per cation of VASP's, and within 3.5%."], "doubts": ["Some of these results are doubtful; see the notes after them."], "thickness_at_the_crystal's_density_nm": 1.57, "r²SCAN+rVV10_phase": "Of the 78 bonds that its middle has as cut, it has broken 0, and it has made 0 new. As vectors they lie 0.06 Å from the crystal's. The coordination there is 6.7. So it keeps its phase.", "energies": {"about": "The film's energy over that of its crystal and the gases, for the area of its two faces, so it's their mean. The cell takes up 8 H2O, as free molecules at 0 K.", "surface_energy_J_per_m2": {"r²SCAN+rVV10": -0.642, "r²SCAN": -0.635, "PBEsol": -0.724, "LDA": -1.191, "one-shot HSE06": -0.459}, "the_compound's_usual_phase": "monoclinic (P2₁/c)", "the_film's_energy_over_that_phase's_crystal_and_the_gases_meV_per_cation": {"r²SCAN+rVV10": -173.7, "r²SCAN": -171.7, "PBEsol": -196.1, "LDA": -322.4, "one-shot HSE06": -124.3}, "coverage": "11.53 × (H2O taken up) per nm²", "energy_of_the_change_from_the_bare_film_eV": {"for": "each (H2O taken up)", "r²SCAN+rVV10": -1.349, "r²SCAN": -1.218, "PBEsol": -1.202, "LDA": -1.572, "one-shot HSE06": -1.046, "methods_agree_on_the_sign": "yes"}}, "r²SCAN+rVV10_stress": {"about": "The film's stress beyond its crystal's, as the mean of its two faces. It's positive where a face would shrink, and x is along the cell's first axis.", "surface_stress_N_per_m": {"xx": 0.46, "yy": -0.07, "xy": 0.01}}, "levels_eV": {"the_top's_vacuum_over_the_bottom's": {"r²SCAN+rVV10": -0.01, "r²SCAN": -0.01, "PBEsol": -0.01, "LDA": -0.01}, "about_the_edges": "Against the vacuum beside each face. The film's own edges are its last filled and first empty levels, wherever in the film they lie. The crystal's edges are those of the bulk, placed by the mean potential at the middle layers' cations, so they leave out surface states and confinement.", "the_film's_own_edges": {"r²SCAN+rVV10": {"top": {"ionisation_energy": 6.95, "electron_affinity": 2.31}, "bottom": {"ionisation_energy": 6.96, "electron_affinity": 2.32}, "gap": 4.64}, "one-shot HSE06": {"top": {"ionisation_energy": 7.69, "electron_affinity": 1.84}, "bottom": {"ionisation_energy": 7.7, "electron_affinity": 1.85}, "gap": 5.85}}, "the_crystal's_edges": {"r²SCAN+rVV10": {"top": {"ionisation_energy": 6.94, "electron_affinity": 2.38}, "bottom": {"ionisation_energy": 6.95, "electron_affinity": 2.4}, "gap": 4.55}, "one-shot HSE06": {"top": {"ionisation_energy": 7.67, "electron_affinity": 1.92}, "bottom": {"ionisation_energy": 7.69, "electron_affinity": 1.93}, "gap": 5.76}}, "change_in_the_crystal's_ionisation_energy_from_the_bare_film_as_the_faces'_mean": {"r²SCAN+rVV10": -0.1, "one-shot HSE06": -0.1, "methods_agree_on_the_sign": "yes"}}, "r²SCAN+rVV10_structure": {"about": "Coordinations are Hoppe's effective ones, with their weighted bond lengths. An anion's charge is Bader's, with its hydrogens'. A face's anions are those down to 1.2 Å under its outer layer of cations.", "space_group_within_0.05_A": "P2_1", "its_cut_leaves_two_like_faces": true, "the_crystal": {"coordination": 6.8, "bond_A": 2.125, "bader_charge_e": 2.65, "anions": ["4 O on 3 cations at 2.08 Å, -1.30 e", "4 O on 4 cations at 2.19 Å, -1.35 e"]}, "layers_of_cations_from_the_top": {"coordination": [6.7, 6.7, 6.7, 6.7, 6.7, 6.7, 6.7, 6.7], "bond_A": [2.125, 2.122, 2.123, 2.124, 2.124, 2.123, 2.122, 2.125], "bader_charge_e": [2.67, 2.65, 2.65, 2.65, 2.65, 2.65, 2.65, 2.67]}, "spacings_between_them_A": [2.016, 1.989, 1.973, 1.98, 1.973, 1.989, 2.016], "their_changes_from_the_crystal's_percent": [2.4, 1.0, 0.2, 0.6, 0.2, 1.0, 2.4], "each_face's_anions_and_any_foreign_ones_inside": {"top": ["3 O on 3 cations at 2.08 Å, -1.30 e", "2 OH on 1 cation at 2.10 Å, -0.69 e", "1 OH on 2 cations at 2.14 Å, -0.68 e", "1 OH on 3 cations at 2.27 Å, -0.69 e", "1 OH2 on 0 cations, +0.01 e", "1 OH2 on 1 cation at 2.22 Å, -0.01 e"], "bottom": ["3 O on 3 cations at 2.08 Å, -1.30 e", "2 OH on 1 cation at 2.10 Å, -0.69 e", "1 OH on 2 cations at 2.14 Å, -0.68 e", "1 OH on 3 cations at 2.27 Å, -0.69 e", "1 OH2 on 0 cations, +0.01 e", "1 OH2 on 1 cation at 2.22 Å, -0.01 e"]}, "cell_A": [[5.183, 0.0, 0.0], [0.0, 6.693, 0.0], [0.0, 0.0, 34.0]], "fractional_positions": {"O": "0.6437 0.4933 0.7935; 0.6772 0.1339 0.7645; 0.1951 0.0404 0.7619; 0.2992 0.6449 0.7425; 0.8055 0.7890 0.7290; 0.7903 0.3761 0.7031; 0.2642 0.3083 0.7020; 0.1658 0.8971 0.6801; 0.6656 0.0556 0.6712; 0.7429 0.6452 0.6487; 0.2586 0.5687 0.6431; 0.3302 0.1549 0.6199; 0.8341 0.3198 0.6124; 0.7573 0.9046 0.5910; 0.2427 0.8306 0.5838; 0.1690 0.4159 0.5610; 0.6678 0.5805 0.5553; 0.7439 0.1641 0.5326; 0.2597 0.0915 0.5254; 0.3367 0.6760 0.5026; 0.8369 0.8402 0.4974; 0.7597 0.4247 0.4746; 0.2440 0.3521 0.4674; 0.1678 0.9357 0.4447; 0.6690 0.1003 0.4390; 0.7426 0.6857 0.4162; 0.2573 0.6116 0.4090; 0.3339 0.1965 0.3876; 0.8303 0.3614 0.3801; 0.7585 0.9476 0.3569; 0.2429 0.8710 0.3513; 0.1655 0.4606 0.3288; 0.6658 0.6192 0.3199; 0.7640 0.2081 0.2980; 0.2901 0.1402 0.2969; 0.3054 0.7273 0.2710; 0.7991 0.8714 0.2575; 0.6947 0.4758 0.2381; 0.1767 0.3823 0.2355; 0.1439 0.0228 0.2065", "H": "0.7906 0.5760 0.7872; 0.1094 0.0342 0.7870; 0.5056 0.5481 0.7765; 0.6740 0.2720 0.7763; 0.4931 0.0837 0.7655; 0.2627 0.7776 0.7536; 0.6237 0.7507 0.7310; 0.3761 0.3042 0.7248; 0.8759 0.2121 0.2752; 0.1236 0.7656 0.2690; 0.7626 0.7388 0.2464; 0.9926 0.4324 0.2345; 0.1738 0.2442 0.2237; 0.0058 0.9680 0.2236; 0.6090 0.4822 0.2130; 0.2907 0.9401 0.2128", "Hf": "0.9391 0.0873 0.7138; 0.0492 0.6024 0.6961; 0.5550 0.3470 0.6532; 0.4534 0.8668 0.6381; 0.9572 0.6096 0.5952; 0.0443 0.1257 0.5791; 0.5443 0.8693 0.5371; 0.4592 0.3869 0.5212; 0.9593 0.1293 0.4789; 0.0444 0.6469 0.4629; 0.5443 0.3906 0.4209; 0.4571 0.9067 0.4048; 0.9533 0.6495 0.3619; 0.0549 0.1693 0.3468; 0.5490 0.9139 0.3039; 0.4389 0.4290 0.2862"}}, "notes_on_the_results": {"doubts": ["Some of its molecules are on no cation, and can turn at little cost, so its levels and the vacuum's step are those of just one of many nearly tied arrangements."]}, "run_times": ["a crystal's r²SCAN+rVV10 relaxation in VASP, with steps from PET-MAD (12 atoms): 473 s on 16 vCPUs (AMD EPYC).", "a search of the faces with the learned potential PET-MAD, 7 runs (48 to 72 atoms): 101 to 758 s each on 16 vCPUs (AMD EPYC, Intel Xeon).", "a film's r²SCAN+rVV10 relaxation in VASP, with steps from PET-MAD, 6 runs (48 to 72 atoms): 478 to 1,004 s each on 16 vCPUs (AMD EPYC, Intel Xeon).", "relaxations with the learned potential PET-MAD, 5 runs (48 to 72 atoms): 35 to 126 s each on 8 vCPUs (AMD EPYC, Intel Xeon).", "a film's single points in VASP, in r²SCAN+rVV10, r²SCAN, PBEsol and the LDA, with Bader's charges by critic2, 2 runs (48 to 72 atoms): 663 to 1,088 s each on 16 vCPUs (AMD EPYC).", "a film's one-shot HSE06 single point in VASP, after one in r²SCAN+rVV10, 2 runs (48 to 72 atoms): 652 to 1,569 s each on 16 vCPUs (AMD EPYC).", "a crystal's single points in VASP, in r²SCAN+rVV10, r²SCAN, PBEsol and the LDA, with Bader's charges by critic2 (12 atoms): 165 s on 8 vCPUs (Intel Xeon).", "a crystal's one-shot HSE06 single point in VASP, after one in r²SCAN+rVV10, 2 runs (12 atoms): 103 to 135 s each on 8 vCPUs (AMD EPYC, Intel Xeon).", "a crystal's single points in VASP, in r²SCAN+rVV10, r²SCAN, PBEsol and the LDA, with Bader's charges by critic2 (12 atoms): 176 s on 16 vCPUs (AMD EPYC).", "a film's HSE06 single point in VASP, after one in r²SCAN+rVV10 (48 atoms): 3,932 s on 32 vCPUs (AMD EPYC).", "a crystal's HSE06 single point in VASP, after one in r²SCAN+rVV10 (12 atoms): 998 s on 16 vCPUs (AMD EPYC).", "a molecule's r²SCAN+rVV10 relaxation in VASP, and its single points in the other functionals (3 atoms): 457 s on 16 vCPUs (AMD EPYC)."]}